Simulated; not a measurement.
{"film": "amorphous In–Ga–Zn oxide (In:Ga:Zn = 2:3:1)", "defect": "one added H", "method": "Plane-wave PAW DFT in VASP 6.6.1, with the potentials In_d, Ga_d_GW, Zn, O and H, at 450 eV, in a periodic amorphous cell of about 72 metal atoms, made self-consistent at the one k-point (¼, ¼, ¼). Each run begins with a rough one in PBEsol, which in a charged cell gives a BRMIX warning, as it starts from neutral atoms. Every run is a single point at a structure that r²SCAN relaxed in our DFT code, in a cell that a learned potential had quenched. A defect's structure is a minimum from a search about one site. It needn't be the lowest there, nor its charge the stable one. The cell has one defect for about 100 O, and a uniform background cancels any charge. Its O are matched to the perfect film's by the least movement, which also names any vacant site, and a distance from the defect is from the nearest of that site and its H. r²SCAN and LAK are meta-GGAs, and HSE06 is a screened hybrid. A quadrupole coupling, as NMR sees it, is C_Q = eQV_zz/h, where V_zz is the largest principal value in size of the electric field gradient at the nucleus, with the atoms at rest and no spin. η is that tensor's asymmetry, from 0 to 1, and near 1 the sign of C_Q means little. Q is 2.85783 for ²H, −25.58 for ¹⁷O, 772 for ¹¹⁵In, 107 for ⁷¹Ga and 122 for ⁶⁷Zn, in mb (Pyykkö, Mol. Phys. 116, 1328, 2018), the last good to 8%. The cores are frozen, so their polarisation is left out. The atoms described are any H, any hydroxyl's O, the nearest metal to any H on metal and, where electrons are trapped, the nearby metal or pair of metals whose spheres gain most s electrons in r²SCAN. Beside an H, those must also match the metals that hold the electrons in our DFT code. If that leaves no O or no metal, the most changed one is added, which is that within 4 Å whose 1s level the defect moves most, up or down. In, Ga and Zn count as bonded to O within 2.65, 2.35 and 2.5 Å, and to H within 2.45, 2.2 and 2.25, and H to O within 1.3.", "film's_making": "The film is modelled by 8 cubic, periodic and stoichiometric cells of 174 atoms, with no surface and no hydrogen of their own. A learned potential cooled each from a melt, at 10 K/ps from 1,900 to 700 K, at no pressure. r²SCAN relaxed the cells to zero pressure, though a cube keeps a shear stress of about 1 GPa, and aged them: it put a vacancy (neutral, and +2) or a proton at each O, or a hydride beside each metal atom, relaxed, undid that and relaxed again, and kept any form that was over 0.04 eV lower with no O–O or metal–metal bond. A wider search can still find lower ones. A sputtered or ALD film isn't made so, and its structure may differ.", "known_errors": "Against PySCF's r²SCAN with all electrons in 11 small molecules, the gradients at In, Ga and Zn were on average 10 to 12% too small with the usual potentials, and 2 to 4% with semicore ones, which free the next s and p shells. With either they were about 4% too small at O, and 3% too large at H. In four cells of amorphous InGaZnO₄, semicore potentials raised In's by 10%, Ga's by 9% and Zn's by 4%. No value here is corrected for that. In five defects' cells with the usual potentials, a cutoff of 600 eV or four k-points moved an element's in r²SCAN by under 1% on average. No larger cell was tried, and no second code has repeated a film.", "lab_check": "Against seven measured couplings of Zn, Ga and O in crystalline oxides and hydroxides, r²SCAN's median miss was 20%, which misses our bar of 15%, LAK's 20% and HSE06's 18%. r²SCAN's were 20 to 26% too small at three Ga, 43% at the one Zn, and up to 17% too large at three O. With semicore potentials, which we tried afterwards, its median miss was 18%. We found none at In or H, or in a film.", "series": "Quadrupole couplings: added H atoms in amorphous In–Ga–Zn oxide (In:Ga:Zn = 2:3:1)", "cell": {"name": "cell 6, site 147", "atoms_with_no_defect": "In24 Ga36 Zn12 O102", "side_Å": 13.13, "film's_density_g/cm³": 5.81}, "charge": "+1", "hydrogen_is": "a hydroxyl", "atoms_within_4_Å_of_the_defect_or_described_below,_by_their_numbers_in_this_cell,_xyz_in_Å": "H 174: 0.00 0.00 0.00; O 154: -0.86 -0.41 0.28; O 173: 1.33 0.98 -0.42; O 147: 1.37 -1.94 -0.85; Ga 32: -1.02 -1.12 2.09; O 130: 0.69 0.79 2.38; Ga 29: 2.35 -0.41 -1.02; In 14: -2.44 1.09 0.40; Zn 68: 0.50 1.73 -2.08; Ga 58: 1.64 1.89 1.16; O 169: -1.44 2.09 -1.23; Ga 56: -2.07 -1.85 -0.63; O 78: -1.43 -1.35 -2.49; O 84: 0.55 -2.43 2.05; O 156: 1.52 0.12 -2.92; O 112: -1.90 -2.52 1.17; O 79: -2.15 0.49 2.56; O 109: 3.04 -1.07 1.06; Ga 44: 2.00 -2.67 0.95; O 125: -3.43 -0.65 -0.35; O 132: -1.53 2.84 1.42; Ga 28: 0.22 -1.15 -3.42; Zn 61: 2.48 -0.10 2.74; Zn 71: -0.68 3.68 -0.06; O 89: 1.18 3.57 0.60; In 15: -0.63 2.15 3.25", "about_this_form": ["The film doesn't go back once this defect is undone, so its changes include a lasting rearrangement."], "nuclei": [{"nucleus": "²H of atom 174", "is": "a hydroxyl's H", "neighbours_(and_how_many_O_each_metal_has)": "nearest O at 0.989 and 1.70 Å; its O has Ga at 1.96 Å (5 O), Ga at 2.09 Å (5 O), In at 2.19 Å (6 O)", "C_Q_MHz": {"r²SCAN": 0.217, "LAK": 0.215, "HSE06": 0.217}, "η": {"r²SCAN": 0.03, "LAK": 0.03, "HSE06": 0.03}}, {"nucleus": "¹⁷O of atom 154", "is": "a hydroxyl's O", "neighbours_(and_how_many_O_each_metal_has)": "Ga at 1.96 Å (5 O), Ga at 2.09 Å (5 O), In at 2.19 Å (6 O); H at 0.989 Å", "from_the_defect_Å": 0.99, "in_the_perfect_film": "Ga at 1.86 Å (5 O), Ga at 1.90 Å (4 O), In at 2.12 Å (6 O)", "moved_from_there_Å": 0.37, "in_the_perfect_film_in_r²SCAN": {"C_Q_MHz": 3.2, "η": 0.48}, "C_Q_MHz": {"r²SCAN": -4.73, "LAK": -4.94, "HSE06": -4.76}, "η": {"r²SCAN": 0.41, "LAK": 0.39, "HSE06": 0.4}}, {"nucleus": "⁷¹Ga of atom 56", "is": "the most changed metal within 4 Å", "neighbours": "O at 1.83, 1.87, 1.93, 2.03 and 2.09 Å; nearest metal Ga at 3.01 Å", "from_the_defect_Å": 2.85, "in_the_perfect_film": "O at 1.80, 1.84, 1.84 and 1.90 Å; nearest metal Ga at 2.71 Å", "moved_from_there_Å": 0.81, "in_the_perfect_film_in_r²SCAN": {"C_Q_MHz": 27.7, "η": 0.4}, "C_Q_MHz": {"r²SCAN": 15.5, "LAK": 15.6, "HSE06": 16.1}, "η": {"r²SCAN": 0.76, "LAK": 0.76, "HSE06": 0.74}}], "other_atoms_within_4_Å": {"columns": "the atom (and its neighbours), its distance from the defect in Å, C_Q in MHz in the perfect film in r²SCAN, the same here in r²SCAN, LAK and HSE06, and η here in r²SCAN", "rows": ["O 173 (Ga2Zn) 1.70 5.46 3.71 3.48 3.88 0.37", "O 147 (InGa2) 2.52 4.29 3.64 3.44 3.74 0.70", "Ga 32 (5 O) 2.58 -36.7 -22.5 -22.7 -23.2 0.90", "O 130 (InGaZn) 2.60 3.72 4.12 3.91 4.28 0.18", "Ga 29 (5 O, was 4 O) 2.60 34.7 33.5 34.0 34.6 0.46", "In 14 (6 O) 2.71 159 142 140 149 0.28", "Zn 68 (5 O) 2.75 14.5 -15.3 -15.7 -15.6 0.49", "Ga 58 (4 O) 2.76 15.0 18.6 18.5 19.1 0.76", "O 169 (InGaZn2) 2.82 2.20 2.37 2.18 2.55 0.76", "O 78 (Ga3) 3.17 5.22 5.48 5.13 5.72 0.25", "O 84 (InGa3) 3.23 -3.22 -3.38 -3.26 -3.48 0.51", "O 156 (InGa2Zn, was InGaZn) 3.30 4.23 -2.57 -2.52 -2.67 0.25", "O 112 (InGa2) 3.37 3.85 5.14 4.79 5.27 0.43", "O 79 (In2Ga2) 3.38 -3.53 -3.86 -3.69 -3.95 0.50", "O 109 (InGa2Zn) 3.40 -1.37 2.23 2.14 2.30 0.77", "Ga 44 (5 O) 3.47 -17.6 -14.8 -14.9 -15.4 0.79", "O 125 (In2Ga) 3.50 5.09 5.74 5.32 5.99 0.27", "O 132 (In2Zn2) 3.52 -1.75 -1.82 -1.68 -1.96 0.67", "Ga 28 (4 O) 3.62 29.0 20.4 20.4 21.0 0.54", "Zn 61 (5 O) 3.70 15.3 18.4 18.9 18.5 0.65", "Zn 71 (4 O) 3.74 29.6 27.3 27.7 27.8 0.85", "O 89 (Ga2Zn) 3.81 4.57 4.75 4.48 4.85 0.40", "In 15 (5 O) 3.94 -296 -312 -310 -330 0.55"]}, "run_times": ["r²SCAN ground state, with core levels and field gradients, in VASP, 2 runs (174 to 175 atoms): 623 to 854 s each on 16 vCPUs (Intel Xeon).", "LAK ground state, with core levels and field gradients, in VASP (175 atoms): 936 s on 16 vCPUs (AMD EPYC).", "HSE06 ground state, with core levels and field gradients, in VASP (175 atoms): 3,455 s on 16 vCPUs (AMD EPYC)."]}